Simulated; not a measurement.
{"formula": "Fe3GaAl2", "space_group": "Pmmm", "property": "magnetocrystalline anisotropy and orbital moments", "method": {"name": "r²SCAN with spin–orbit coupling, in the projected form, by second variation, summed by tetrahedra", "program": "dft", "known_error": "On 20 ferromagnetic metals in our tests, given their measured structures and orders, it had the measured easy direction for 16 and the anisotropy constant within a factor of two for 10, but another order can reverse its sign. r²SCAN has no unique form for spins that can tilt. On 60 random magnets with small cells, in the DFT code but with smearing, older PAW data and coarser k-meshes, the spin–orbit part in its multicollinear form, which we trust less, differed from the projected form's by a median of 21%, and had the other sign for 6. In the projected form, second variation came within 10% of self-consistent runs for 56 of the 58 of those that had both."}, "notes": ["The remaining notes are on the crystal's structure and ground state.", "r²SCAN puts the magnetic metals Cr, Fe and Co too low in energy beside many of their compounds, so one that has been made can seem unstable, most of all where that element is among its competing phases.", "r²SCAN can give a metal moments that are too large, or that the real one lacks, and can choose the wrong order."], "caution": "The crystal's structure or ground state is in some doubt; see the notes after the results.", "structure": {"cell": {"a": 2.735, "b": 3.383, "c": 8.187}, "sites": [["Fe", "1a", 0, 0, 0], ["Fe", "2q", 0, 0, 0.3342], ["Ga", "1h", 0.5, 0.5, 0.5], ["Al", "2t", 0.5, 0.5, 0.1663]], "relaxed_in": "r²SCAN", "starting_structure": "a calculated one from the Alexandria database"}, "values": {"anisotropy_constant_MJ_per_m3": 0.0094, "anisotropy_energy_meV_per_magnetic_atom": 0.0015, "hard_axis": "b", "direction_is_clear_of_the_k_point_error": false, "orbital_moments_μB": {"spins along a": {"Fe1": 0.045, "Fe2": 0.05}, "spins along c": {"Fe1": 0.045, "Fe2": 0.05}}}, "ground_state": {"method": "r²SCAN", "program": "dft", "energy_above_hull_meV_per_atom": 47, "magnetic_order": "antiferromagnetic"}, "notes_on_the_results": {"notes": ["In the calculated order, spins are opposed in all of the Fe2–Fe2 pairs at 2.72 Å and in all of the Fe1–Fe1 pairs at 2.74 Å. An element's sites are numbered as they come in the structure. The real crystal's pattern can be another.", "Spin–orbit coupling is added to the collinear state by second variation. In r²SCAN the spin moments within atomic spheres are Fe1 ±2.19, Fe2 ±2.30 μB.", "The easiest direction comes out as a. Spins along c cost 0.0015 meV per magnetic atom more, and along b, the hardest, 0.0843. The barrier between the first two is K = 0.009 MJ/m³, to within about 0.014 from the k-points and how they are summed. K is too near its error, so which direction is easier isn't settled.", "In meV per magnetic atom, the energy along c less that along a is made of +0.0012 from spin–orbit coupling in second variation with smearing, +0.0000 from removing the smearing and +0.0003 from the dipolar fields between the atoms (without a sample's shape). Half the change in each element's spin–orbit energy is Fe +0.0020, Ga −0.0010, Al +0.0002. That splits what two elements cause together equally between them, and would add up to the first part if second order were exact.", "Orbital moments are means over a site's atoms, projected on orthogonalised (Löwdin) atomic orbitals, in second variation, and positive where parallel to the atom's spin.", "The dipolar part is summed over the spin density of the run without spin–orbit coupling. It leaves out each atom's field on itself, taking an atom to be all the points that lie nearest to it.", "In its projected form, r²SCAN sees the spin density only along the direction that is being tested, so a tilt of the spins away from that direction has no exchange field.", "The finest k-mesh has 2,304 points. The directions' energies are summed on it by tetrahedra, which have no smearing but converge more slowly with the k-mesh. The density, the spin and orbital moments and the elements' shares have a Gaussian smearing of 0.1 eV. The PAW data and the cutoff, of 561 eV, are the defaults of the DFT code.", "The anisotropy is for 0 K, and includes the dipolar energy. We haven't tested the orbital moments against measurements. The anisotropy belongs to the distorted crystal, and can be quite different in space group P4/mmm, with which the relaxation began.", "The remaining notes are on the crystal's structure and ground state.", "The crystal's relaxation began in space group P4/mmm with 6 atoms in the primitive cell, and didn't keep that symmetry.", "Against the structure on which the magnetic orders were first compared, the lowest one's relaxation strains the crystal by up to 11.8%."]}, "run_times": {"this_property": ["r²SCAN single point (12 atoms, 288 k-points, spin-polarised): 23 s on 4 vCPUs (Intel Xeon).", "NumPy and SciPy, dipolar sum over the spin density: 7 s on 4 vCPUs (Intel Xeon).", "r²SCAN single point with force-theorem magnetic anisotropy, continued from the converged state (12 atoms, 288 k-points, 2,304-point k-mesh for the non-self-consistent bands, spin-polarised): 5.8 min on 4 vCPUs (Intel Xeon).", "Together these used 25 vCPU-minutes."]}}